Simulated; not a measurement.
{"formula": "Tm2MgSe4", "space_group": "Fd-3m", "property": "band gap", "method": {"name": "HSE06, without phonons or spin–orbit coupling", "program": "our DFT code", "known_error": "In our tests on six semiconductors with 4f electrons in the core, HSE06's gap was narrower than the measured one, mostly an edge of absorption, by 0.35 eV on average and by up to 0.6."}, "notes": ["Real 4f levels can lie within the gap, and absorb light below it.", "The remaining notes are on the crystal's structure and ground state.", "Tm is calculated as trivalent, with its 4f electrons held in the core, so their moment and levels are left out. Its PAW file is pslibrary's, regenerated with an added f projector that was set by agreement with VASP.", "Tm's empty 4f level may really lie below the conduction band, and narrow the gap."], "caution": "The crystal's structure or ground state is in some doubt; see the notes after the results.", "values": {"band_gap_eV": 2.23, "gap_type": "direct", "valence_top_at": "Γ", "conduction_bottom_at": "Γ", "least_direct_gap_eV": 2.23}, "structure": {"origin_choice": 2, "cell": {"a": 11.449}, "sites": [["Tm", "16c", 0, 0, 0], ["Mg", "8b", 0.375, 0.375, 0.375], ["Se", "32e", 0.2449, 0.2449, 0.2449]], "relaxed_in": "r²SCAN+rVV10", "starting_structure": "a calculated one from the Materials Project"}, "ground_state": {"method": "r²SCAN+rVV10", "program": "our DFT code", "energy_above_hull_meV_per_atom": 1, "band_gap_eV": 1.84, "magnetic_order_without_4f_moments": "none"}, "notes_on_the_results": {"notes": ["The remaining notes are on the crystal's structure and ground state.", "Learned potentials relaxed some other structures of this formula and put them higher, and DFT didn't calculate them, so one may still be lower."]}, "run_times": {"this_property": ["Our DFT code, HSE06 single point with band energies (14 atoms, 3×3×3 k-mesh, bands at 1 k-point): 50 s on 16 vCPUs (AMD EPYC)."]}}